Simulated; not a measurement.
{"formula": "CaAlSiH", "space_group": "P3m1", "property": "surface energy and band edges", "of": {"face": "(0 1 -1 2)", "terminations": ["Al, with Si at 0.23 Å beneath it as cut", "H, with Ca at 0.30 Å beneath it as cut"]}, "method": {"name": "r²SCAN on a slab, with HSE06 for the band edges that are marked so", "program": "dft", "known_error": "We haven't tested such a face's values against measurement."}, "notes": ["Those differ slightly, which adds to the error of any difference between the runs, and can by itself fail a check.", "The surface stress is rough: in our test on one face of a metal, it went from 0.8 to 1.9 N/m with the mesh and the thickness.", "The cut breaks 11.3 Ca–Si (3.14 Å), 2.8 Al–Si (2.44 Å) and 2.8 Ca–H (2.42 Å) bonds per nm², besides 2.8 Ca–Al (3.22 Å) contacts, for the two new faces together.", "The slab's two sides differ, so its energy and stress are their means, and any pair of numbers is in the order of the terminations.", "The slab is bare and stoichiometric. A learned potential (PET-OMat) chose its cut and starting positions, from which r²SCAN relaxed it, with its middle held. A reconstruction may have been missed."], "caution": "Some of these results are doubtful; see the notes after them.", "values": {"mean_surface_energy_J_per_m2": 0.94, "ionisation_energy_eV": null, "electron_affinity_eV": null, "mean_tensile_surface_stress_averaged_over_directions_N_per_m": 0.3, "outer_atoms_move_out_from_slab_middle_A": [{"Al": 0.12}, {"H": -0.07}]}, "structure": {"cell": {"a": 4.126, "c": 4.732}, "sites": [["Ca", "1a", 0, 0, 0], ["Al", "1b", "1/3", "2/3", 0.4578], ["Si", "1c", "2/3", "1/3", 0.5671], ["H", "1b", "1/3", "2/3", 0.0916]], "relaxed_in": "r²SCAN", "starting_structure": "a calculated one from the Materials Project", "slab": {"atoms": 40, "thickness_A": 19.7, "surface_cell": {"a": 4.13, "b": 8.57, "gamma": 90.0}}}, "ground_state": {"method": "r²SCAN", "program": "dft", "energy_above_hull_meV_per_atom": 5, "magnetic_order": "none"}, "notes_on_the_results": {"notes": ["Once relaxed, the slab seems to have an electric field inside, which tilts its levels from one face to the other. So its levels are unreliable, and aren't given as values.", "Relaxing moves H atoms by up to 1.9 Å, so the values are of a face that has rearranged, and may no longer end as it was cut.", "The slab has no gap, because its faces have states of their own or charge passes between them. Moments or a larger reconstruction could open a gap and lower the energy.", "The remaining notes are on the crystal's structure and ground state.", "At its size, the gap in r²SCAN is typically 20 to 40% too narrow, by our tests, and can be under half the real one."]}, "run_times": {"this_property": ["The learned potential PET-OMat, first guess at the structure, which DFT may not use (4 atoms): 9 s on 4 vCPUs (Intel Xeon).", "The learned potential PET-OMat, screening and relaxations of candidate slabs, 5 runs (at most 128 atoms): from 48 s (1 face) to 3.4 min (13 faces) on 16 vCPUs (AMD EPYC), summing to 7.7 min.", "r²SCAN single point, 14 runs: from 14 s (16 atoms, 16 k-points, cell with vacuum) to 2.3 min (4 atoms, 4,508 k-points) on 4 vCPUs (Intel Xeon), summing to 9.8 min.", "r²SCAN single point, 18 runs: from 12 s (20 atoms, 196 k-points, cell with vacuum) to 3.0 min (64 atoms, 70 k-points, cell with vacuum) on 16 vCPUs, summing to 16 min.", "r²SCAN single point, 3 runs: from 3 s (4 atoms, 392 k-points) to 32 s (4 atoms, 3,234 k-points) on 4 vCPUs, summing to 47 s.", "r²SCAN single point, 2 runs (40 atoms, cell with vacuum): 65 s (28 k-points) and 1.9 min (112 k-points) on 16 vCPUs (Intel Xeon).", "r²SCAN relaxation in a fixed cell, 8 runs (cell with vacuum): from 11 s (16 atoms, 30 k-points, 5 steps) to 62 s (40 atoms, 45 k-points, 5 steps) on 16 vCPUs, summing to 3.6 min.", "r²SCAN single point with band energies, 2 runs (cell with vacuum): 14 s (24 atoms, 42 k-points, bands at 33 k-points) and 4.0 min (40 atoms, 98 k-points, bands at 26 k-points) on 16 vCPUs.", "r²SCAN single point with band energies (4 atoms, 288 k-points, bands at 1 k-point): 7 s on 4 vCPUs (Intel Xeon).", "HSE06 single point with band energies (4 atoms, 288 k-points, bands at 1 k-point): 8 s on 16 vCPUs (AMD EPYC).", "HSE06 single point, 3 runs (cell with vacuum): from 28 s (16 atoms, 16 k-points) to 50 s (28 atoms, 15 k-points) on 16 vCPUs, summing to 2.1 min.", "Together these used 11 vCPU-hours.", "These runs were for 7 cuts of its faces together."]}}